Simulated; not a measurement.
{"site": "a vacancy of O", "place": "5.9 Å into the amorphous SiO₂ from interface 1, the metal face, (0001), of Al₀.₂₅Ga₀.₇₅N under SiO₂", "stack": "SiO₂ on the polar faces of Al₀.₂₅Ga₀.₇₅N", "model": "The clean cell has 266 atoms and is 11.5 × 11.5 Å in the plane. It repeats 12 Å of Al₀.₂₅Ga₀.₇₅N and 13 Å of amorphous SiO₂, with no vacuum. In the plane the Al₀.₂₅Ga₀.₇₅N has r²SCAN's lattice constant of GaN (a = 3.184 Å). About a quarter of each plane's cations are Al, at random, but its band edges are an ordered alloy's. The film is one small, fully bonded network of about 2.3 g/cm³, which stands in for the glass. Interface 1 has nine Ga–O and three Al–O bonds to the film. Interface 2 has seven N–Si and four N–Ga bonds to the film, with four Ga atoms in the film beside it. Both faces' bonding was chosen by counting electrons, to fill every bond and to offset the crystal's polarisation. The cell has one threefold Al atom and three threefold O atoms. The cell began with the bonds of a model of SiO₂ on the polar faces of GaN. That is one of 48 networks that were annealed by switching bonds under a model of springs, with six H atoms on chosen sorts of site. The learned potential PET-MAD relaxed the lowest, and r²SCAN chose among eight for a low energy, a clean gap, a small field in the channel and a usual density. The cell was aged until 47 anneals and pushes with PET-MAD proposed nothing that r²SCAN put 0.01 eV lower. r²SCAN then relaxed its atoms and its period. A real interface has many local structures, and this is only one.", "method": "Plane-wave PAW DFT in our DFT code, with waves that fade out about a cutoff of 510 eV and end at 561, the one k-point (¼, ¼, ¼) and 0.01 eV of Gaussian smearing. A model of springs sketched routes for this step, with its possible partners and the sides from which they meet. PET-MAD and another learned potential followed those, and proposed 4 routes. The meta-GGA r²SCAN took a single point at each one's top, and relaxed the ends of each, with all atoms free in a fixed lattice. It ran a climbing-image nudged elastic band of five inner images on 1 of them. The screened hybrid HSE06 then relaxed that route's ends and band again. The values in the double range-separated hybrid HISS and the long-range corrected hybrid LC-ωPBE are single points on HSE06's structures. The values in r²SCAN+rVV10 and the GGA RPBE are single points on r²SCAN's structures. The periodic images of each stage's fitted dipole are removed by this study's own model of layered dielectrics. Every functional's start, top and end were solved with a search for lower electronic states. This is one step at one site of one model, and another mechanism can be lower. The energies have no vibrations, tunnelling or temperature.", "known_errors": "Against 10 measured activation energies of H₂'s reaction with dangling bonds and of the H's loss, with zero-point terms, HSE06 was 0.35 eV off on average (16% of their size). That missed our marks, but beat predicting no change between like cases. The others' mean misses were: HISS 0.36 eV (17%), r²SCAN 0.39 eV (18%). At the Si and Ge of a channel, its barriers counted from H₂ in the gas were on average 0.33 eV too low (21%), and its energies to free an H atom 0.48 eV too high (18%). Some of the measured barriers count from H₂ dissolved in the oxide, which could move that first error by 0.1 eV (6%) either way. Those are all in Si, SiGe, SiC or SiO₂, and no other material's, passivant's or step's energy was checked. In 162 cases drawn at random, a wider search from another seed found a top over 0.1 eV lower in r²SCAN for 11, by up to 1.05 eV (65% of its barrier). In 124 cases, VASP's r²SCAN barrier on the same structures differed by 0.01 eV on average (0.9%). A site alone was relaxed once from the clean stack's structure, with no search for lower forms. ", "notes": ["The path was begun for the named step, so a more direct one between these ends can be much lower.", "In HSE06 and r²SCAN the step between the relaxed ends differs from its name, as Si199–Si203 is parted at both ends.", "In HSE06 and r²SCAN the start reacted as it relaxed, so it was relaxed again with Si203–H267 held apart, at about a learned potential's distance. It is no minimum, and energies that count from it depend on that distance.", "In HSE06 and r²SCAN the program warned that the band's barrier is doubtful.", "In HSE06 and r²SCAN no point of the path is higher than its start, which stands for the top."], "conventions": "The reaction energy is the end's less the start's. Each is this route's own local minimum, with the reactants or the products side by side, and their lowest form can lie well under it. Atoms keep their numbers in the clean stack, but for added ones and the site's own H, which follow those, and z runs across the layers. Each near atom is given in one periodic image, so a bond may cross the cell's edge. An IAO charge is an atom's charge in our DFT code's intrinsic atomic orbitals.", "bonds_in_HSE06": {"formed": ["Si203–H267"]}, "barrier_eV": {"HSE06": 0.0, "HISS": 0.0, "LC-ωPBE": 0.0, "r²SCAN": 0.0, "r²SCAN+rVV10": 0.0, "RPBE": 0.0}, "reverse_barrier_eV": {"HSE06": 3.23, "HISS": 3.46, "LC-ωPBE": 3.35, "r²SCAN": 3.13, "r²SCAN+rVV10": 3.07, "RPBE": 2.99}, "reaction_energy_eV": {"HSE06": -3.23, "HISS": -3.46, "LC-ωPBE": -3.35, "r²SCAN": -3.13, "r²SCAN+rVV10": -3.07, "RPBE": -2.99}, "eV over the neutral site alone and a free H atom": {"start": {"HSE06": 0.12, "HISS": 0.1, "LC-ωPBE": 0.12, "r²SCAN": -0.05, "r²SCAN+rVV10": -0.13, "RPBE": 0.29}, "top": {"HSE06": 0.12, "HISS": 0.1, "LC-ωPBE": 0.12, "r²SCAN": -0.05, "r²SCAN+rVV10": -0.13, "RPBE": 0.29}, "end": {"HSE06": -3.1, "HISS": -3.36, "LC-ωPBE": -3.23, "r²SCAN": -3.18, "r²SCAN+rVV10": -3.19, "RPBE": -2.71}}, "agreement_of_the_functionals": {"spread_of_the_barrier": "0.00 eV, where HSE06's barrier is 0.00 eV", "all_give_the_reaction_energy_one_sign": true}, "paths": {"HSE06": {"distance_along_it_angstrom": [0.0, 0.84, 1.62, 2.57, 3.26, 4.22, 4.95], "uncorrected_energy_eV": [0.0, -0.2, -1.64, -2.62, -2.97, -3.2, -3.23], "lengths_angstrom": {"Si199–Si203": [2.69, 2.76, 3.13, 3.61, 3.86, 4.17, 4.28], "Si203–H267": [2.82, 2.03, 1.51, 1.47, 1.47, 1.47, 1.47]}}, "r²SCAN": {"distance_along_it_angstrom": [0.0, 0.77, 1.63, 2.42, 3.19, 3.98, 4.75], "uncorrected_energy_eV": [0.0, -0.19, -1.62, -2.44, -2.84, -3.05, -3.13], "lengths_angstrom": {"Si199–Si203": [2.7, 2.74, 3.14, 3.54, 3.83, 4.05, 4.26], "Si203–H267": [2.82, 2.09, 1.51, 1.47, 1.47, 1.47, 1.47]}}}, "hydrogen's_vibrations_in_r²SCAN": {"moving_atoms_with_all_others_held": ["H267"], "harmonic_modes_per_cm": {"start": [115, 363, 403], "top": [115, 363, 403], "end": [837, 851, 2242]}, "zero_point_energy_to_add_eV": {"barrier": {"H": 0.0, "D": 0.0}, "reverse_barrier": {"H": -0.189, "D": -0.134}, "reaction_energy": {"H": 0.189, "D": 0.134}}}, "electrons_in_HSE06": {"gap of Al₀.₂₅Ga₀.₇₅N, eV": 3.72, "start": {"iao_charges": {"H267": 0.02, "Si203": 1.38, "Si199": 1.39}, "hirshfeld_spins": {"H267": 0.74}, "localised orbitals over the valence edge of Al₀.₂₅Ga₀.₇₅N": [{"eV": -0.03, "spin": "down", "filling": 1.0, "largest_shares": {"Si203": 0.25, "Si199": 0.25, "O210": 0.1, "O224": 0.08}}, {"eV": 0.17, "spin": "up", "filling": 1.0, "largest_shares": {"H267": 0.24, "Si199": 0.21, "Si203": 0.2, "O224": 0.06}}, {"eV": 5.42, "spin": "down", "filling": 0.0, "largest_shares": {"H267": 0.41, "Si199": 0.07}}]}, "top": {"iao_charges": {"H267": 0.02, "Si203": 1.38, "Si199": 1.39}, "hirshfeld_spins": {"H267": 0.74}, "localised orbitals over the valence edge of Al₀.₂₅Ga₀.₇₅N": [{"eV": -0.03, "spin": "down", "filling": 1.0, "largest_shares": {"Si203": 0.25, "Si199": 0.25, "O210": 0.1, "O224": 0.08}}, {"eV": 0.17, "spin": "up", "filling": 1.0, "largest_shares": {"H267": 0.24, "Si199": 0.21, "Si203": 0.2, "O224": 0.06}}, {"eV": 5.42, "spin": "down", "filling": 0.0, "largest_shares": {"H267": 0.41, "Si199": 0.07}}]}, "end": {"iao_charges": {"H267": -0.19, "Si203": 1.58, "Si199": 1.39}, "hirshfeld_spins": {"Si199": 0.66}, "localised orbitals over the valence edge of Al₀.₂₅Ga₀.₇₅N": [{"eV": 2.02, "spin": "up", "filling": 1.0, "largest_shares": {"Si199": 0.57, "O258": 0.1, "O237": 0.09}}, {"eV": 5.38, "spin": "down", "filling": 0.0, "largest_shares": {"Si199": 0.3, "O258": 0.05, "H267": 0.05}}]}}, "ends_in_HSE06": {"start": [{"atom": "H267", "bonds_angstrom": {}}, {"atom": "Si203", "bonds_angstrom": {"O235": 1.647, "O224": 1.65, "O223": 1.661}, "bond_angles_degrees": [100.4, 106.6, 109.1]}, {"atom": "Si199", "bonds_angstrom": {"O210": 1.626, "O258": 1.637, "O237": 1.658}, "bond_angles_degrees": [101.4, 105.9, 108.8]}], "end": [{"atom": "H267", "bonds_angstrom": {"Si203": 1.468}}, {"atom": "Si203", "bonds_angstrom": {"H267": 1.468, "O223": 1.634, "O224": 1.635, "O235": 1.638}, "bond_angles_degrees": [108.1, 108.5, 108.8, 109.7, 109.9, 111.8]}, {"atom": "Si199", "bonds_angstrom": {"O210": 1.624, "O258": 1.631, "O237": 1.632}, "bond_angles_degrees": [103.9, 109.3, 114.1]}]}, "near_atoms_in_HSE06_angstrom": {"start": {"H267": [0.0, 0.0, 0.0], "O250": [1.44, -1.68, -1.29], "O210": [-1.07, -0.25, 2.34], "O223": [-1.75, 1.16, -1.69], "O264": [1.23, 2.44, -0.24], "Si203": [-2.63, 0.99, -0.29], "O236": [0.79, 1.64, 2.21], "O215": [0.76, -2.55, 1.13], "Si199": [-2.3, -0.95, 1.54], "O219": [-0.27, -0.5, -3.02], "Si178": [-0.66, 1.05, -2.88], "Si184": [1.97, -2.46, 0.07], "O224": [-2.18, 2.24, 0.7], "Si183": [-0.38, 0.99, 3.12], "Si197": [0.54, -1.87, -2.66], "O258": [-1.81, -2.48, 1.22], "Si200": [-0.55, -3.51, 1.11], "Si193": [-2.4, 2.91, 2.17], "O227": [-0.68, -4.36, -0.23], "O235": [-4.15, 1.28, -0.85], "O237": [-3.54, -1.22, 2.6], "O222": [-3.94, 2.68, 2.57], "O221": [-5.3, 0.69, 1.3], "Si207": [-5.64, 1.15, -0.21], "O239": [-5.63, -2.02, 0.14], "Si187": [-5.18, 1.66, 2.61], "O164": [-2.09, -0.86, 5.65], "Si188": [-4.92, -1.04, 3.44]}, "top, those over 0.1 Å from the start": {}, "end, those over 0.1 Å from the start": {"H267": [-2.31, 0.15, -0.36], "O250": [1.47, -1.58, -1.25], "O210": [-1.13, -0.47, 2.41], "O223": [-1.69, 1.88, -2.09], "O264": [1.5, 2.29, -0.25], "Si203": [-2.59, 1.53, -0.77], "O236": [0.96, 1.21, 2.13], "Si199": [-2.17, -1.67, 2.05], "O219": [-0.42, -0.35, -2.67], "Si178": [-0.5, 1.23, -2.96], "Si184": [2.03, -2.37, 0.08], "O224": [-2.17, 2.53, 0.46], "Si183": [-0.32, 0.78, 3.04], "Si197": [0.48, -1.71, -2.58], "O258": [-1.42, -3.1, 2.25], "Si200": [-0.26, -3.68, 1.27], "Si193": [-2.23, 2.95, 2.03], "O227": [-0.9, -4.06, -0.14], "O235": [-4.17, 1.68, -1.16], "O237": [-3.46, -1.76, 3.04], "O222": [-3.71, 2.67, 2.59], "O221": [-4.9, 0.76, 1.13], "Si207": [-5.49, 1.25, -0.31], "Si187": [-4.89, 1.59, 2.53], "Si188": [-4.87, -1.19, 3.55]}}, "other_routes_in_r²SCAN": ["Its start had the H atom bonded to the stack, and not free.", "Its start had the H atom bonded to the stack, and not free.", "Its start had the H atom bonded to the stack, and not free."], "run_times": ["r²SCAN relaxation in our DFT code (266 atoms): 43 s on 16 vCPUs (AMD EPYC).", "r²SCAN single point with a search for lower states in our DFT code, 4 runs (265 to 266 atoms): 146 to 506 s each on 16 vCPUs (AMD EPYC, Intel Xeon).", "sketches of the reaction's routes from a model of springs: 6 s on 2 vCPUs (AMD EPYC).", "searches for saddles and their ends with a learned potential, and not DFT (266 atoms): 32 s on one shared H100.", "r²SCAN single point in our DFT code, 4 runs (266 atoms): 88 to 203 s each on 16 vCPUs (AMD EPYC, AMD EPYC 9755).", "r²SCAN relaxation of a reaction's end in our DFT code, 10 runs (265 to 266 atoms): 106 to 1,748 s each on 16 vCPUs (AMD EPYC, AMD EPYC 9755, Intel Xeon, Intel Xeon 6975P-C).", "search of the reaction's routes with the learned potential PET-MAD (266 atoms): 973 s on 16 vCPUs (AMD EPYC).", "r²SCAN elastic band in our DFT code (266 atoms): 1,135 s on 32 vCPUs (AMD EPYC).", "HSE06 relaxation in our DFT code (266 atoms): 25 s on one H100.", "HSE06 single point with a search for lower states in our DFT code (266 atoms): 35 s on one H200.", "HSE06 relaxation of a reaction's end in our DFT code, 3 runs (266 atoms): 491 to 2,930 s each on 32 vCPUs (AMD EPYC, Intel Xeon).", "HSE06 elastic band in our DFT code (266 atoms): 181 s on one H100.", "HSE06 single point with a search for lower states in our DFT code, 2 runs (266 atoms): 43 s each on one H100.", "HSE06 relaxation of a reaction's end in our DFT code (265 atoms): 528 s on 16 vCPUs (AMD EPYC).", "HSE06 single point with a search for lower states in our DFT code (265 atoms): 727 s on 32 vCPUs (AMD EPYC).", "HISS single point with a search for lower states in our DFT code, 3 runs (266 atoms): 52 to 73 s each on one H100.", "HISS single point with a search for lower states in our DFT code (265 atoms): 925 s on 32 vCPUs (AMD EPYC).", "RPBE single point with a search for lower states in our DFT code, 4 runs (265 to 266 atoms): 110 to 433 s each on 16 vCPUs (AMD EPYC, Intel Xeon).", "r²SCAN+rVV10 single point with a search for lower states in our DFT code, 4 runs (265 to 266 atoms): 153 to 384 s each on 16 vCPUs (AMD EPYC).", "LC-ωPBE single point with a search for lower states in our DFT code, 3 runs (265 to 266 atoms): 73 to 92 s each on one H100.", "LC-ωPBE single point with a search for lower states in our DFT code (266 atoms): 67 s on one H200.", "r²SCAN displacements of hydrogen in our DFT code, 2 runs (266 atoms): 343 to 819 s each on 16 vCPUs (AMD EPYC, Intel Xeon)."]}